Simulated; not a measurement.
{"formula": "ZnMnSnF6", "space_group": "P-31c", "property": "effective masses", "method": {"name": "r²SCAN+U without spin–orbit coupling or phonons, as the bare bands' conductivity masses, averaged over each edge's carriers at 300 K", "program": "The DFT code and BoltzTraP2 26.3.1", "known_error": "We have no test on magnets, whose masses depend strongly on the functional and the U."}, "notes": ["A carrier's mass is the harmonic mean over directions.", "The distance to the next band is the least at one k-point, among the states within 0.1 eV of the edge.", "A density-of-states mass is that of one band with both spins which would hold as many carriers.", "Spin–orbit coupling on its heavy atoms can change the masses markedly.", "The moments are held in their order, which a real crystal may have lost at 300 K. Another order, even of nearly the same energy, can halve or double a heavy mass.", "These masses can depend strongly on the U, and with the same U two codes differed by a quarter in one of our tests. Real carriers in such a crystal may hop as small polarons, which are left out.", "Coordinates of k are in the reciprocal axes of the conventional cell.", "The remaining notes are on the crystal's structure and ground state.", "In our tests on five chlorides and bromides, the gap in r²SCAN with a U was up to 1.5 eV too narrow. We have tested no fluoride, whose gap may be several eV too narrow.", "r²SCAN+U can choose the wrong magnetic order, or give one to a crystal that really has none."], "caution": "The crystal's structure or ground state is in some doubt; see the notes after the results.", "structure": {"cell": {"a": 5.462, "c": 10.104}, "sites": [["Zn", "2c", "1/3", "2/3", 0.25], ["Mn", "2d", "2/3", "1/3", 0.25], ["Sn", "2b", 0, 0, 0], ["F", "12i", 0.0118, 0.3645, 0.1401]], "relaxed_in": "r²SCAN+U (U = 1.7 eV on Mn)", "starting_structure": "a calculated one from the Alexandria database"}, "values": {"electron_mass_mₑ": 0.61, "electron_masses_by_direction_mₑ": {"in the ab plane": 0.63, "along c": 0.56}, "electron_density_of_states_mass_mₑ": 0.38, "effective_density_of_conduction_states_at_300_K_per_cm3": 5.8e+18, "conduction_bottom_at": "Γ", "distance_to_the_next_conduction_band_of_its_spin_eV": 1.28, "distance_to_the_conduction_bottom_of_the_other_spin_eV": 0.21, "hole_mass_mₑ": 1.7, "hole_masses_by_direction_mₑ": {"in the ab plane": 1.9, "along c": 1.4}, "hole_density_of_states_mass_mₑ": 1.7, "effective_density_of_valence_states_at_300_K_per_cm3": 5.3e+19, "valence_top_at": "near k = (0.66, −0.31, 0.48)", "distance_to_the_next_valence_band_of_its_spin_eV": 0.29, "distance_to_the_valence_top_of_the_other_spin_eV": 0.59}, "ground_state": {"method": "r²SCAN+U", "program": "dft", "energy_above_hull_meV_per_atom": 58, "magnetic_order": "ferromagnetic", "kind_of_order_is_decided_in_this_method": false}, "notes_on_the_results": {"notes": ["The remaining notes are on the crystal's structure and ground state.", "The magnetic order is undecided, since the lowest states are too close to rank with confidence.", "The gap depends on the order: in r²SCAN+U and on the same k-points, another state, with opposed spins and no net moment, has a gap that is 0.27 eV wider."]}, "run_times": {"this_property": ["r²SCAN+U single point with band energies, 6 runs (18 atoms, 196 k-points, spin-polarised): from 11 s (bands at 1 k-point) to 45 s (bands at 320 k-points) on 16 vCPUs (AMD EPYC), summing to 2.8 min.", "BoltzTraP2, band interpolation and Boltzmann transport (18 atoms, 4 bands, 378 irreducible k-points): 5 s on 4 vCPUs (AMD EPYC).", "Together these used 45 vCPU-minutes."]}}